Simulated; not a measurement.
{"formula": "NbCo2", "space_group": "Fd-3m", "property": "formation and cohesive energy", "units": {"formation energy": "eV per atom", "cohesive energy": "eV per atom"}, "notes": ["The measured volume is a single paper's, mostly at room temperature, and other papers' can differ from it by 1 or 2%.", "These energies are for 0 K, without zero-point motion, and without spin–orbit coupling unless their method names it.", "The starting structure is a measured one from the Crystallography Open Database, with 6 atoms in the primitive cell.", "Each ground state has the lowest of a few collinear magnetic orders, which needn't be the real crystal's.", "A method without structure_from relaxed the crystal itself. Its time sums all of its runs on this crystal, with any search of magnetic orders. A method with structure_from starts from that ground state, whose runs its time leaves out, and so does one with relaxed_again_from, which then relaxes the crystal by its own method. Runs on elements and free atoms, which many crystals share, are mostly left out too. Machines differ, so like runs' times can differ severalfold. K-points are counted before symmetry."], "calculated": {"learned potentials": [{"method": "MACE-MPA-0 (a learned potential that was trained on PBE), at its own relaxed structure and not DFT's", "program": "UPET 0.3.1; MACE 0.3.16; ASE 3.30", "values": {"formation energy": -0.155}, "vCPU_hours": 0.41, "longest_run": "The learned potentials MACE-MPA-0, PET-MAD, PET-OMat and PET-OMATPES, relaxation in each (24 atoms): 39 s on 4 vCPUs (AMD EPYC)", "time_is_shared_with": ["PET-OMATPES", "PET-OMat"]}, {"method": "PET-OMat (a learned potential that was trained on PBE), at its own relaxed structure and not DFT's", "program": "UPET 0.3.1; MACE 0.3.16; ASE 3.30", "values": {"formation energy": -0.153}, "vCPU_hours": 0.41, "longest_run": "The learned potentials MACE-MPA-0, PET-MAD, PET-OMat and PET-OMATPES, relaxation in each (24 atoms): 39 s on 4 vCPUs (AMD EPYC)", "time_is_shared_with": ["PET-OMATPES", "MACE-MPA-0"]}, {"method": "PET-OMATPES (a learned potential that was trained on r²SCAN), at its own relaxed structure and not DFT's", "program": "UPET 0.3.1; MACE 0.3.16; ASE 3.30", "notes": ["In our tests against r²SCAN, PET-OMATPES's formation energies were typically 0.1 eV too low for each Co (with a scatter of 0.1)."], "values": {"formation energy": -0.058}, "vCPU_hours": 0.41, "longest_run": "The learned potentials MACE-MPA-0, PET-MAD, PET-OMat and PET-OMATPES, relaxation in each (24 atoms): 39 s on 4 vCPUs (AMD EPYC)", "time_is_shared_with": ["PET-OMat", "MACE-MPA-0"]}], "the local density approximation": [{"method": "LDA", "program": "our DFT code", "notes": ["Its PAW files were made for PBE, and in tests two programs' LDA formation energies typically differed by 0.01 eV per atom, and by 0.02 in oxides."], "values": {"formation energy": -0.24}, "volume_above_measured_percent": -8.0, "magnetic_order": "none", "vCPU_hours": 0.2, "longest_run": "Our DFT code, LDA single point (12 atoms, 256 k-points, spin-polarised, light settings): 53 s on 4 vCPUs (AMD EPYC)"}], "GGAs": [{"method": "AM05", "program": "VASP 6.6.1", "values": {"formation energy": -0.199}, "volume_above_measured_percent": -5.9, "magnetic_order": "none"}, {"method": "BLYP", "program": "our DFT code", "values": {"formation energy": -0.133}, "volume_above_measured_percent": 1.9, "magnetic_order": "ferromagnetic, undecided", "vCPU_hours": 0.25, "longest_run": "Our DFT code, BLYP single point (12 atoms, 216 k-points, spin-polarised, light settings): 44 s on 4 vCPUs (Intel Xeon)"}, {"method": "PBE", "program": "VASP 6.6.1", "values": {"formation energy": -0.162}, "volume_above_measured_percent": -1.9, "magnetic_order": "ferromagnetic, undecided"}, {"method": "PBE", "program": "our DFT code", "values": {"formation energy": -0.162}, "volume_above_measured_percent": -2.1, "magnetic_order": "none", "vCPU_hours": 0.26, "longest_run": "Our DFT code, PBE single point (12 atoms, 216 k-points, spin-polarised, light settings): 48 s on 4 vCPUs (AMD EPYC)"}, {"method": "PBEsol", "program": "our DFT code", "values": {"formation energy": -0.198}, "volume_above_measured_percent": -5.6, "magnetic_order": "none", "vCPU_hours": 0.12, "longest_run": "Our DFT code, PBEsol single point (12 atoms, 256 k-points, spin-polarised, light settings): 20 s on 4 vCPUs (AMD EPYC)"}, {"method": "PBEsol", "program": "VASP 6.6.1", "values": {"formation energy": -0.198}, "volume_above_measured_percent": -5.5, "magnetic_order": "none"}, {"method": "revPBE", "program": "our DFT code", "values": {"formation energy": -0.14}, "volume_above_measured_percent": -0.5, "magnetic_order": "ferromagnetic, undecided", "vCPU_hours": 0.34, "longest_run": "Our DFT code, revPBE single point (12 atoms, 256 k-points, spin-polarised, light settings): 59 s on 4 vCPUs (Intel Xeon)"}, {"method": "RPBE", "program": "our DFT code", "values": {"formation energy": -0.132}, "volume_above_measured_percent": 0.1, "magnetic_order": "ferromagnetic, undecided", "vCPU_hours": 0.59, "longest_run": "Our DFT code, RPBE single point (12 atoms, 216 k-points, spin-polarised, light settings): 69 s on 4 vCPUs (AMD EPYC)"}], "GGAs with dispersion forces": [{"method": "BEEF-vdW", "program": "VASP 6.6.1", "values": {"formation energy": -0.103}, "volume_above_measured_percent": -0.8, "magnetic_order": "ferromagnetic, undecided"}, {"method": "optB86b-vdW", "program": "VASP 6.6.1", "values": {"formation energy": -0.175}, "volume_above_measured_percent": -4.0, "magnetic_order": "none"}, {"method": "optB88-vdW", "program": "VASP 6.6.1", "values": {"formation energy": -0.167}, "volume_above_measured_percent": -2.5, "magnetic_order": "none"}, {"method": "PBE+D3", "program": "our DFT code", "values": {"formation energy": -0.187}, "volume_above_measured_percent": -5.0, "magnetic_order": "none", "vCPU_hours": 0.21, "longest_run": "Our DFT code, PBE+D3 single point (12 atoms, 256 k-points, spin-polarised, light settings): 55 s on 4 vCPUs (AMD EPYC)"}, {"method": "rev-vdW-DF2", "program": "VASP 6.6.1", "values": {"formation energy": -0.178}, "volume_above_measured_percent": -3.7, "magnetic_order": "none"}, {"method": "revPBE+D3", "program": "our DFT code", "values": {"formation energy": -0.188}, "volume_above_measured_percent": -6.2, "magnetic_order": "none", "vCPU_hours": 0.21, "longest_run": "Our DFT code, revPBE+D3 single point (12 atoms, 256 k-points, spin-polarised, light settings): 44 s on 4 vCPUs (AMD EPYC)"}, {"method": "rVV10", "program": "VASP 6.6.1", "values": {"formation energy": -0.175}, "volume_above_measured_percent": -0.2, "magnetic_order": "none"}, {"method": "vdW-DF-cx", "program": "VASP 6.6.1", "values": {"formation energy": -0.184}, "volume_above_measured_percent": -5.2, "magnetic_order": "none"}, {"method": "vdW-DF2", "program": "VASP 6.6.1", "values": {"formation energy": -0.137}, "volume_above_measured_percent": 4.4, "magnetic_order": "ferromagnetic, undecided"}, {"method": "vdW-DF3-opt2", "program": "VASP 6.6.1", "values": {"formation energy": -0.182}, "volume_above_measured_percent": -4.0, "magnetic_order": "none"}, {"method": "BEEF-vdW, with its ensemble's spread", "program": "VASP 6.6.1", "relaxed_again_from": "r²SCAN", "magnetic_order_of_its_ground_state": "ferromagnetic", "uncertainty_of_the_calculation": {"formation energy": 0.06}, "values": {"formation energy": -0.104}}], "meta-GGAs": [{"method": "LAK", "program": "VASP 6.6.1", "values": {"formation energy": -0.07}, "volume_above_measured_percent": 8.8, "magnetic_order": "ferromagnetic"}, {"method": "MS2", "program": "VASP 6.6.1", "notes": ["In our tests on magnetic metals, MS2's runs in VASP on one structure settled in states up to 0.17 eV per atom apart."], "values": {"formation energy": -0.113}, "volume_above_measured_percent": -0.7, "magnetic_order": "antiferromagnetic", "notes_on_the_results": {"notes": ["Its formation energy is from bcc Nb (space group Im-3m) and ferromagnetic fcc Co (space group Fm-3m, not its usual form)."]}}, {"method": "revTPSS", "program": "VASP 6.6.1", "notes": ["In our tests this functional took one or more elements, which it isn't run on, to energies that seem too low by over 0.1 eV per atom. A compound could do the same."], "values": {"formation energy": -0.167}, "volume_above_measured_percent": -5.2, "magnetic_order": "ferromagnetic, undecided"}, {"method": "r²SCAN", "program": "our DFT code", "values": {"formation energy": -0.069, "cohesive energy": 5.36}, "volume_above_measured_percent": 0.2, "magnetic_order": "ferromagnetic", "vCPU_hours": 0.35, "longest_run": "Our DFT code, r²SCAN relaxation (12 atoms, 256 k-points, spin-polarised, 7 steps): 75 s on 4 vCPUs (Intel Xeon Platinum 8375C)", "notes_on_the_results": {"notes": ["Its formation energy is from bcc Nb (space group Im-3m) and ferromagnetic fcc Co (space group Fm-3m, lower in r²SCAN than its usual form)."]}}, {"method": "r²SCAN", "program": "VASP 6.6.1", "values": {"formation energy": -0.07, "cohesive energy": 5.34}, "volume_above_measured_percent": 0.2, "magnetic_order": "ferromagnetic", "notes_on_the_results": {"notes": ["Its formation energy is from bcc Nb (space group Im-3m) and ferromagnetic fcc Co (space group Fm-3m, lower in r²SCAN than its usual form)."]}}, {"method": "r²SCAN+D3", "program": "our DFT code", "values": {"formation energy": -0.074}, "volume_above_measured_percent": -1.3, "magnetic_order": "ferromagnetic", "vCPU_hours": 0.46, "longest_run": "Our DFT code, r²SCAN+D3 relaxation (6 atoms, 8×8×8 k-mesh, spin-polarised, 5 steps): 28 s on 4 vCPUs (AMD EPYC)"}, {"method": "r²SCAN+D4", "program": "our DFT code", "values": {"formation energy": -0.065}, "volume_above_measured_percent": -0.5, "magnetic_order": "ferromagnetic", "vCPU_hours": 0.5, "longest_run": "Our DFT code, r²SCAN+D4 single point (12 atoms, 256 k-points, spin-polarised, light settings): 69 s on 4 vCPUs (AMD EPYC)"}, {"method": "r²SCAN+rVV10", "program": "our DFT code", "values": {"formation energy": -0.073, "cohesive energy": 5.66}, "volume_above_measured_percent": -0.7, "magnetic_order": "ferromagnetic", "vCPU_hours": 0.48, "longest_run": "Our DFT code, r²SCAN+rVV10 relaxation (6 atoms, 8×8×8 k-mesh, spin-polarised, 5 steps): 28 s on 4 vCPUs (AMD EPYC)", "notes_on_the_results": {"notes": ["Its formation energy is from bcc Nb (space group Im-3m) and ferromagnetic fcc Co (space group Fm-3m, lower in r²SCAN+rVV10 than its usual form)."]}}], "hybrid functionals": [{"method": "B3LYP", "program": "our DFT code", "values": {"formation energy": 0.021}, "volume_above_measured_percent": 8.2, "magnetic_order": "antiferromagnetic, undecided", "vCPU_hours": 14, "longest_run": "Our DFT code, B3LYP relaxation (6 atoms, 6×6×6 k-mesh, spin-polarised, 8 steps): 20 min on 16 vCPUs (Intel Xeon)"}, {"method": "HSE06", "program": "our DFT code", "values": {"formation energy": 0.019}, "volume_above_measured_percent": 6.0, "magnetic_order": "antiferromagnetic", "vCPU_hours": 5.8, "longest_run": "Our DFT code, HSE06 relaxation (6 atoms, 6×6×6 k-mesh, spin-polarised, 5 steps): 7.4 min on 16 vCPUs (AMD EPYC)"}, {"method": "HSE06+D3", "program": "our DFT code", "values": {"formation energy": -0.012}, "volume_above_measured_percent": 0.9, "magnetic_order": "ferromagnetic", "vCPU_hours": 6.4, "longest_run": "Our DFT code, HSE06+D3 single point (6 atoms, 6×6×6 k-mesh, spin-polarised): 11 min on 16 vCPUs (AMD EPYC)"}, {"method": "HSEsol", "program": "our DFT code", "values": {"formation energy": 0.033}, "volume_above_measured_percent": 2.0, "magnetic_order": "antiferromagnetic, undecided", "vCPU_hours": 9.2, "longest_run": "Our DFT code, HSEsol relaxation (6 atoms, 6×6×6 k-mesh, spin-polarised, 5 steps): 16 min on 16 vCPUs (Intel Xeon)"}, {"method": "PBE0", "program": "our DFT code", "values": {"formation energy": 0.003}, "volume_above_measured_percent": 6.0, "magnetic_order": "antiferromagnetic", "vCPU_hours": 11, "longest_run": "Our DFT code, PBE0 single point (6 atoms, 6×6×6 k-mesh, spin-polarised): 9.4 min on 16 vCPUs (Intel Xeon)"}, {"method": "r²SCAN0", "program": "our DFT code", "values": {"formation energy": -0.052}, "volume_above_measured_percent": 7.6, "magnetic_order": "antiferromagnetic", "vCPU_hours": 10, "longest_run": "Our DFT code, r²SCAN0 relaxation (6 atoms, 6×6×6 k-mesh, spin-polarised, 8 steps): 10 min on 16 vCPUs (AMD EPYC)", "notes_on_the_results": {"notes": ["Its formation energy is from bcc Nb (space group Im-3m) and hcp Co (space group P6_3/mmc, antiferromagnetic in the lowest state that our search found in r²SCAN0, unlike the real metal)."]}}, {"method": "r²SCANh", "program": "our DFT code", "values": {"formation energy": -0.005}, "volume_above_measured_percent": 0.9, "magnetic_order": "ferromagnetic, undecided", "vCPU_hours": 4.8, "longest_run": "Our DFT code, r²SCANh relaxation (6 atoms, 6×6×6 k-mesh, spin-polarised, 5 steps): 5.3 min on 16 vCPUs (AMD EPYC)"}], "the RPA": [{"method": "RPA", "program": "VASP 6.6.1", "structure_from": "r²SCAN", "magnetic_order_of_its_ground_state": "ferromagnetic", "qualified_as": {"formation energy": "from ferromagnetic hcp Co"}, "uncertainty_of_the_calculation": {"formation energy": 0.06, "cohesive energy": 0.42}, "notes": ["In our two tests on magnetic alloys the RPA was no surer than r²SCAN.", "The RPA's orbitals, r²SCAN's and not PBEsol's, were chosen here partly because they matched measured energies and volumes slightly better, in tests that may have included this crystal."], "values": {"formation energy": -0.03, "cohesive energy": 5.17}}]}, "without_a_value": [{"methods": ["r²SCAN in ABINIT", "r²SCAN-L in VASP", "OFR2 in VASP"], "why": "It gave no result. The electrons did not reach self-consistency."}, {"methods": ["PBE+U in our DFT code"], "why": "Our set-up doesn't run it: PBE+U's Hubbard U and elements' energies were fitted to oxides, and don't hold in an alloy."}, {"methods": ["SCAN in VASP"], "why": "Our set-up doesn't run it."}, {"methods": ["AFQMC on cohesion, on r²SCAN in our DFT code"], "why": "Our set-up doesn't run it: As it's set up here, AFQMC walks closed shells at one k-point, so it takes only an insulator without moments, and this crystal isn't one."}, {"methods": ["diffusion Monte Carlo on cohesion, on r²SCAN in our DFT code"], "why": "Our set-up doesn't run it: As it's set up here, diffusion Monte Carlo takes only an insulator without moments, and this crystal isn't one."}], "notes_on_the_results": {"notes_on_several_methods": [{"methods": ["MS2", "B3LYP", "HSE06", "HSE06+D3", "HSEsol", "PBE0", "r²SCAN0"], "note": "Its relaxed structure has space group I4_1/amd."}]}}